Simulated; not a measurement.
{"formula": "TlSrBr3", "space_group": "P2_1/m", "property": "refractive index and optical absorption", "method": {"name": "r²SCAN+rVV10 by independent particles, moved to HSE06's gap, without excitons, local fields, phonons or spin–orbit coupling", "program": "dft", "known_error": "In our tests on 54 crystals with direct gaps over 1.2 eV, it missed the refractive index measured below the gap by 3% on average, while Abbe numbers were about a quarter too high, and absorption near the edge was often only half the measured."}, "notes": ["If p, d or f levels of Tl form a band edge, spin–orbit coupling mixes them, which can brighten a weak or forbidden transition, though not one that parity forbids, and can shrink the spread between polarisations.", "The onsets share the error of HSE06's gap. In our tests on ten halides of Tl or Pb, HSE06 without spin–orbit coupling missed the measured gap by 0.3 eV on average, either way.", "In our tests on five halides of Tl or Pb, HSE06's gap with the coupling was 0.4 to 1.0 eV narrower than the measured one.", "Coordinates of k are in the reciprocal axes of the conventional cell.", "The remaining notes are on the crystal's structure and ground state.", "Without spin–orbit coupling, the gap in r²SCAN+rVV10 of a halide of Tl or Pb is typically about 10% too narrow.", "With spin–orbit coupling a gap in r²SCAN+rVV10 is usually too narrow, so it needn't be nearer the real one than the gap without."], "caution": "Some of these results are doubtful; see the notes after them.", "values": {"refractive_index_at_long_wavelengths": 1.89, "electronic_permittivity": 3.59, "refractive_index_at_589_nm": 1.95, "refractive_index_at_589_nm_by_polarisation": {"at 20° from c": 1.93, "along b": 1.95, "at 24° from a": 1.97}, "birefringence_at_long_wavelengths": 0.034, "birefringence_at_589_nm": 0.039, "abbe_number": 23, "onset_of_direct_absorption_at_1_per_μm_eV": 4.74, "onset_above_band_gap_eV": 0.34, "onset_of_direct_absorption_at_10_per_μm_eV": 5.14, "direct_absorption_at_589_nm_per_μm": 0, "efficiency_of_an_ideal_solar_cell_0.5_μm_thick_by_direct_absorption_percent": 0.0}, "structure": {"cell": {"a": 9.145, "b": 4.493, "c": 8.845, "beta": 93.61}, "sites": [["Tl", "2e", 0.2106, 0.25, 0.3822], ["Sr", "2e", 0.3326, 0.25, 0.8424], ["Br", "2e", 0.0324, 0.25, 0.6975], ["Br", "2e", 0.6069, 0.25, 0.3716], ["Br", "2e", 0.6697, 0.25, 0.9189]], "relaxed_in": "r²SCAN+rVV10", "starting_structure": "a calculated one from the Alexandria database"}, "ground_state": {"method": "r²SCAN+rVV10", "program": "dft", "energy_above_hull_meV_per_atom": 64, "magnetic_order": "none"}, "notes_on_the_results": {"notes": ["Every transition is moved up by 0.50 eV, which makes the least direct gap 4.54 eV, as in HSE06. The band gap in HSE06 is 4.40 eV, and without phonons nothing is absorbed between the two.", "The transition across r²SCAN+rVV10's least direct gap, at the zone-boundary point k = (0, 0, 0.5), is forbidden or nearly so: its Kane energy 2|p|²/m is under 0.01 eV. The first transition at that point whose mean Kane energy is 1 eV or more lies 0.23 eV higher.", "Some polarisation reaches 1 per μm at 4.71 eV, and at 5.00 eV all of them do, a spread of 0.29 eV. The first polarisation lies along a and the last along b, 90° apart.", "Up to 12 eV, the mean ε₂, smoothed by 0.1 eV, has peaks of 7.1 at 6.4 eV and 3.5 at 9.1 eV.", "Spin–orbit coupling, which is left out, narrows the least direct gap by 0.21 eV, and may move the onsets by as much.", "The remaining notes are on the crystal's structure and ground state.", "Another structure of this formula, one built by analogy with a form of TlCaBr₃, in space group Cmcm, lies 33 meV per atom below the crystal."]}, "run_times": {"this_property": ["HSE06 single point with band energies (10 atoms, 18 k-points, bands at 8 k-points): 16 s on 16 vCPUs (Intel Xeon).", "r²SCAN+rVV10 single point with independent-particle optics (10 atoms, 48 k-points, 116 bands, k·p interpolation between the k-points): 78 s on 4 vCPUs (Intel Xeon).", "r²SCAN+rVV10 single point with independent-particle optics (10 atoms, 48 k-points, 1 k-point for the optics, 39 empty bands): 38 s on 4 vCPUs (Intel Xeon).", "Together these used 12 vCPU-minutes."]}}